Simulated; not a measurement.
{"formula": "Ba2Sn2Sb3", "space_group": "C2/m", "property": "orbital make-up of the electronic states", "method": {"name": "r²SCAN+rVV10, with Löwdin's projections of the states", "program": "our DFT code", "known_error": "In our tests on 61 crystals, our DFT code and VASP agreed within 0.05 eV on a centre and 1 point on a share nine times in ten, but another choice of orbitals often changes a share by 10 to 60% of itself, and typically moves a centre by 0.1 eV, or by 0.3 for an early metal's d and 0.7 for a metal's p."}, "notes": ["Our DFT code projects the states on free atoms' orbitals, made orthogonal by Löwdin's method, and our own script averages over energy, so counts and shares are approximate.", "A shell's centre is the mean energy of the middle 80% of its filled states, over all its element's atoms, and its marks are the means around their 10% and 90% points. Its count includes its share of the bonds, so a formally empty shell has one too.", "Energies are from the Fermi level, and states are counted down to −17 eV. A shell may have gaps between its marks, so its centre is a mean and needn't be a level. Weight in a distant band can pull a mark far out, and the centre too.", "Densities of states are of both spins, and are converged to about 5%, except beside narrow peaks and in dips. Those at the Fermi level are averaged over about 0.1 eV, so beside a steep edge they take in its tail.", "The rest of the states lies in shells that aren't named, such as most elements' outer s, or in no orbital, as between the atoms. Most metals' empty p shells aren't projected on, so their neighbours' counts and shares take in part of that weight.", "The empty d shell of Ba is projected on for the shares, and not for the counts.", "The d shell of Ba is wide enough to take in part of the neighbours' states, so its weight at the Fermi level can be too high.", "These states are calculated without spin–orbit coupling, which would split Ba 5p, Sb 5p and Sn 5p."], "caution": "The crystal's structure or ground state is in some doubt; see the notes after the results.", "structure": {"cell": {"a": 16.703, "b": 5.176, "c": 13.815, "beta": 123.52}, "sites": [["Ba", "4i", 0.0893, 0, 0.3516], ["Ba", "4i", 0.1461, 0, 0.0562], ["Sn", "4i", 0.259, 0, 0.6879], ["Sn", "4i", 0.4168, 0, 0.2953], ["Sb", "4i", 0.1744, 0, 0.8254], ["Sb", "4i", 0.3292, 0, 0.4279], ["Sb", "4i", 0.4672, 0, 0.8708]], "relaxed_in": "r²SCAN+rVV10", "starting_structure": "a calculated one from the Alexandria database"}, "values": {"filled_shells": {"Ba 5p": {"electrons_per_atom": 6.0, "centre_eV": -14.29, "lower_mark_eV": -14.4, "upper_mark_eV": -14.0}, "Sn 5s": {"electrons_per_atom": 1.7, "centre_eV": -7.18, "lower_mark_eV": -10.7, "upper_mark_eV": -1.9}, "Sn 5p": {"electrons_per_atom": 2.5, "centre_eV": null, "lower_mark_eV": null, "upper_mark_eV": -1.0}, "Sb 5s": {"electrons_per_atom": 1.7, "centre_eV": -9.32, "lower_mark_eV": -10.9, "upper_mark_eV": -5.2}, "Sb 5p": {"electrons_per_atom": 3.9, "centre_eV": -2.6, "lower_mark_eV": -5.9, "upper_mark_eV": -1.0}}, "states_at_the_fermi_level_per_eV_per_atom": 0.21, "mean_states_per_eV_per_atom_in_ranges_from_the_fermi_level": {"−1.5 to 0 eV": 0.39, "−0.3 to 0 eV": 0.18, "0 to 0.3 eV": 0.36, "0 to 1.5 eV": 0.55}, "shares_at_the_fermi_level_percent": {"Sb 5p": 35, "Sn 5p": 27, "Ba 5d": 19, "Sn 5s": 9, "Sb 5s": 4, "the rest": 6}, "states_at_the_fermi_level_per_eV_per_atom_of_its_element": {"Ba 5d": 0.14, "Sn 5s": 0.066, "Sn 5p": 0.2, "Sb 5s": 0.02, "Sb 5p": 0.17}}, "ground_state": {"method": "r²SCAN+rVV10", "program": "our DFT code", "energy_above_hull_meV_per_atom": 55, "magnetic_order": "none"}, "notes_on_the_results": {"notes": ["Part of Sn 5p lies far down, among the s bands, which pull its lower mark down to −9.2 eV, and can pull its centre too, which comes out at −3.44 eV, so neither is given as a value.", "Within 1.5 eV of the Fermi level the density of states, per eV and atom and averaged over about 0.1 eV, is highest (0.73) at +1.35 eV. Within 1.5 eV of the Fermi level it is lowest (0.17) at −0.20 eV.", "The remaining notes are on the crystal's structure and ground state.", "Started from a learned potential's guess instead, DFT relaxes the crystal into another form, with space group C2/m and 35.78 Å³ per atom, which is 6 meV per atom lower.", "Another structure of this formula, one from Alexandria in space group C2/m too, with much the same sites, lies 5 meV per atom below the crystal."]}, "run_times": {"this_property": ["Our DFT code, r²SCAN+rVV10 single point with density of states, 2 runs (14 atoms, 8×8×8 k-mesh, 14×14×14 k-mesh for the density of states): 4.0 to 4.2 min each on 16 vCPUs (AMD EPYC).", "Of these, the runs added for the analysis of the shells (methods run: r²SCAN+rVV10) used 67 vCPU-minutes.", "Of these, the runs added for the analysis of the Fermi level (methods run: r²SCAN+rVV10) used 65 vCPU-minutes.", "A calculation may also rest on runs that weren't added for it."]}}